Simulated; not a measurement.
{"material": "amorphous HfO₂", "defect": "Ge in place of Hf", "method": "These results are calculated by density functional theory, in the hybrid HSE06 unless a key names another functional. The film is modelled by 6 periodic cells, with no surface, which were chosen from 12 for a low energy and a wide gap. First the learned potential PET-MAD-S 1.6 quenched them from the melt at about 70 K/ps, with springs to keep hot anions from pairing. r²SCAN then aged each by keeping whichever of over 100 local disturbances lowered it, and r²SCAN+rVV10 relaxed it to zero stress. Plain r²SCAN then relaxed its atoms once more. Each site is a random Hf atom of a cell. The film only relaxes about the defect, and isn't melted or annealed with it, so an impurity that was there during growth may be bonded otherwise. Our plane-wave PAW DFT code relaxed each charge at fixed volume and spin, first in r²SCAN (500 eV) from distorted starts and from the neighbouring charges' structures, and then in HSE06 (450 eV) from the best of those, at Γ. Spin–orbit coupling and zero-point motion are left out. Charged cells have Kumagai and Oba's correction, and vertical levels that of Gake et al., both in our own code, with the film's dielectric constants from perturbation theory in r²SCAN, at Γ in one to three of its cells.", "known_error": "In our tests, mostly on vacancies, H and main-group guests in oxides and nitrides, a site's thermodynamic level in HSE06 moved by 0.05 eV in VASP at the same structures (root mean square), by 0.2 in a cell four times as large, and by 0.2 with 60% more starts, which moved a mean of six sites by 0.1. Most hardly moved, and a few by 1 eV or more. Those starts moved HSE06's vertical levels by 0.4 eV, and formation energies in both HSE06 and r²SCAN by 0.2, apart from two sites in Si₃N₄. Where we compared them, HSE06's gaps of such cells lay from about 1.5 eV under measured ones (SiO₂ and AlN) to about 1 over (Nb₂O₅), so whether a level near an edge is in a real film's gap isn't settled.", "check_against_measurements": "In HSE06, eleven vertical levels in amorphous oxides were 0.9 eV from measured absorption, photoemission and detrapping energies (root mean square), which misses our bar of 0.6, though an absorption also has the attraction that these leave out. The error in a change was 1.2 eV, against 2.1 for predicting none. HSE06's thermodynamic levels in two silicate glasses failed against redox potentials in melts: under 80% of pairs were in order, and changes were worse than predicting none. A melt compensates each charge and these cells don't, and the errors follow the defect's charge, by about 1 eV for each unit.", "definitions": "A level is the Fermi level at which two relaxed charges are equal in energy, whatever barrier lies between them. A vertical level keeps the atoms of its first charge, and has no attraction between electron and hole. Each method's edges are its own highest filled and lowest empty levels of the same cell with nothing added. They can be tail states, and they and the film's own traps can lie on the miscoordinated atoms that a fast quench leaves. U is the level at which a charge gains an electron less that at which it loses one. It is given only at sites where every carrier is on or beside the defect, and the spin on the Ge changes in both steps with no bond between anions made or broken, so its mean needn't be the difference of the mean levels. A carrier counts as spread if under about half of it lies in a sphere of 15 atoms' volume. So small a cell can't hold a shallow, hydrogen-like state. A state with no unpaired electron is spin-restricted. Each method has its own state of each charge, which is the lowest that it found, except that one with a spread carrier has to be 0.7 eV lower to count, and one with a carrier trapped elsewhere 0.5 eV. Charges that weren't tried can be lower, as the film itself can trap further carriers. A bond is any contact within 0.45 Å of the covalent radii's sum that no third atom bridges at over 80°. Formation energies have the Fermi level at the method's own valence edge, and exchange atoms with Ge and hcp Hf. They leave out what the glass itself gained, where undoing the defect shows a gain. If the Ge held all the change, its formal valence would be the charge plus 4. An atom's spin or share is that in its Voronoi cell.", "charges_tried": ["+1", "0", "−1", "−2"], "site": "3 of 6", "place_angstrom": [6.44, 10.15, 6.79], "bonds_of_the_Hf_that_was_there_in_r2scan": "O at 1.95, O at 2.02, O at 2.03, O at 2.06, O at 2.22, O at 2.26 Å", "the_host_cells_atoms_by_number_of_bonds_in_r2scan": {"Hf": {"5": 1, "6": 13, "7": 21, "8": 1}, "O": {"2": 1, "3": 49, "4": 21, "5": 1}}, "structure_before_relaxing_made_from_the_r2scan_host": {"lattice_angstrom": [[10.938, -0.028, -0.03], [-0.025, 11.198, -0.152], [-0.032, -0.155, 10.97]], "positions_angstrom": {"Hf1": [6.68, 6.66, 3.52], "Hf2": [5.98, 1.16, 1.39], "Hf3": [10.53, 9.28, 6.73], "Hf4": [8.79, 0.35, 9.76], "Hf5": [5.12, 8.15, 1.07], "Hf6": [5.06, 5.29, 9.14], "Hf7": [2.03, 9.23, 1.51], "Hf8": [10.78, 1.2, 7.3], "Hf9": [0.88, 11.02, 4.26], "Hf10": [2.1, 4.07, 8.31], "Hf11": [7.64, 8.37, 9.2], "Hf12": [2.28, 2.23, 1.56], "Hf13": [10.41, 8.07, 0.11], "Hf14": [1.04, 5.84, 5.53], "Hf15": [5.57, 2.1, 8.78], "Hf16": [10.15, 6.3, 8.27], "Hf17": [4.31, 5.18, 5.21], "Hf18": [4.87, 4.41, 1.29], "Hf19": [6.79, 6.37, 6.71], "Hf20": [10.22, 4.42, 2.96], "Hf21": [9.7, 7.99, 3.35], "Hf22": [2.2, 5.89, 10.92], "Hf23": [1.15, -0.02, 10.28], "Hf24": [4.48, 10.11, 9.85], "Hf25": [7.17, 3.62, 3.73], "Hf26": [3.73, 8.35, 4.34], "Hf27": [1.99, 2.65, 5.27], "Hf28": [8.8, 1.16, 4.87], "Hf29": [8.14, 5.59, 0.51], "Hf30": [3.17, 10.43, 6.83], "Hf31": [6.45, 10.24, 3.34], "Hf32": [9.12, 10.87, 1.59], "Hf33": [5.0, 1.33, 5.14], "Hf34": [8.44, 3.49, 8.12], "Hf35": [10.64, 3.07, 10.77], "O36": [4.13, 3.11, 4.81], "O37": [10.12, 0.3, 3.44], "O38": [2.72, 10.81, 8.86], "O39": [5.93, 8.7, 10.24], "O40": [3.45, 8.84, 10.97], "O41": [2.77, 8.72, 6.07], "O42": [6.44, 3.84, 8.11], "O43": [6.55, 6.6, 8.76], "O44": [6.88, 2.2, 5.1], "O45": [9.47, 10.98, 6.2], "O46": [2.85, 4.48, 1.15], "O47": [9.28, 4.02, 1.08], "O48": [10.67, 6.25, 3.95], "O49": [9.57, 6.83, 1.56], "O50": [7.49, 10.39, 8.51], "O51": [5.23, 0.78, 10.31], "O52": [7.72, 0.53, 11.42], "O53": [2.3, 9.81, 3.5], "O54": [0.19, 7.32, 6.65], "O55": [2.79, 6.46, 4.64], "O56": [10.61, 10.83, 8.56], "O57": [3.47, 7.97, 2.3], "O58": [5.57, 10.28, 1.34], "O59": [8.95, 9.64, -0.3], "O60": [5.37, 0.91, 7.2], "O61": [8.14, 7.46, 4.57], "O62": [7.1, 8.33, 7.02], "O63": [10.7, 9.17, 4.68], "O64": [1.09, 4.36, 10.06], "O65": [9.1, 3.02, 3.86], "O66": [0.47, 6.8, 9.77], "O67": [8.19, 9.33, 2.62], "O68": [4.89, 10.07, 5.2], "O69": [5.29, 7.09, 5.11], "O70": [1.27, 7.32, 1.15], "O71": [0.41, 4.92, 7.39], "O72": [1.51, 1.97, 10.61], "O73": [8.54, 5.43, 7.22], "O74": [4.37, 6.29, 0.14], "O75": [7.69, 0.67, 2.88], "O76": [10.01, 2.09, 9.04], "O77": [4.01, 3.38, 8.98], "O78": [9.32, 4.5, 9.63], "O79": [0.77, 4.07, 4.46], "O80": [5.13, 5.16, 3.13], "O81": [9.46, 8.28, 8.15], "O82": [4.26, 2.41, 1.27], "O83": [7.54, 1.86, 9.11], "O84": [6.68, 6.8, 1.4], "O85": [0.9, 9.48, -0.3], "O86": [7.26, 10.9, 5.1], "O87": [6.61, 5.03, 5.09], "O88": [9.15, 2.34, 6.62], "O89": [2.61, 4.49, 6.27], "O90": [5.66, 8.41, 3.12], "O91": [1.95, 1.58, 3.46], "O92": [3.05, 0.81, 5.67], "O93": [2.23, 11.33, 0.97], "O94": [5.2, 0.71, 3.31], "O95": [0.23, 1.56, 5.35], "O96": [3.02, 5.78, 8.99], "O97": [1.09, 10.68, 6.47], "O98": [4.92, 5.58, 7.08], "O99": [10.31, 0.84, 0.31], "O100": [0.56, 3.38, 1.78], "O101": [10.72, 9.29, 1.93], "O102": [6.3, 4.62, -0.23], "O103": [8.11, 5.24, 2.87], "O104": [4.79, 9.66, 7.92], "O105": [6.48, 3.09, 1.97], "O106": [8.74, 6.89, 10.13], "O107": [1.59, 2.31, 7.4], "Ge108": [6.44, 10.15, 6.79]}}, "gap_in_hse06_ev": 5.76, "gap_in_r2scan_ev": 4.62, "levels": [{"charges": "+1/0", "above_valence_edge_in_hse06_ev": 0.94, "below_conduction_edge_in_hse06_ev": 4.82, "above_valence_edge_in_r2scan_ev": 0.28, "notes_on_hse06": ["Here a carrier lies mainly on the film's atoms beyond the defect's first neighbours at charge +1, in a trap that the film has anyway or that the defect made."]}, {"charges": "0/−1", "above_valence_edge_in_hse06_ev": 4.13, "below_conduction_edge_in_hse06_ev": 1.62, "above_valence_edge_in_r2scan_ev": 3.26}, {"charges": "−1/−2", "above_valence_edge_in_hse06_ev": 3.36, "below_conduction_edge_in_hse06_ev": 2.4, "above_valence_edge_in_r2scan_ev": 2.57}, {"charges": "0/−2", "above_valence_edge_in_hse06_ev": 3.75, "below_conduction_edge_in_hse06_ev": 2.01, "above_valence_edge_in_r2scan_ev": 2.91}], "vertical_levels": [{"from_charge": "−1", "to_charge": "0", "above_valence_edge_in_hse06_ev": 2.17, "below_conduction_edge_in_hse06_ev": 3.58}, {"from_charge": "−1", "to_charge": "−2", "above_valence_edge_in_hse06_ev": 4.83, "below_conduction_edge_in_hse06_ev": 0.93}, {"from_charge": "−2", "to_charge": "−1", "above_valence_edge_in_hse06_ev": 1.94, "below_conduction_edge_in_hse06_ev": 3.82}], "u_by_charge_in_hse06_ev": {"−1": -0.78}, "states_in_hse06": [{"charge": "+1", "unpaired_electrons": 1, "carriers": "some trapped elsewhere in the film", "lowest_of_the_charges_tried_at_fermi_levels": "below 0.94 eV", "formation_energy_in_r2scan_ev": 5.83, "correction_included_in_hse06_ev": -0.1, "bonds_of_the_added_Ge": "O at 1.80, O at 1.86, O at 1.88, O at 1.89, O at 2.02, O at 2.10 Å", "atoms_with_most_spin": [{"atom": "O58", "spin": 0.63, "from_the_added_atom_angstrom": 5.2, "bonds": "Hf at 2.20, Hf at 2.21, Hf at 2.31, Hf at 2.85 Å"}, {"atom": "O39", "spin": 0.33, "from_the_added_atom_angstrom": 3.7, "bonds": "Hf at 2.10, Hf at 2.12, Hf at 2.13 Å"}], "other_minima": [{"uncorrected_energy_over_this_in_hse06_ev": 0.09, "unpaired_electrons": 1}, {"uncorrected_energy_over_this_in_hse06_ev": 0.68, "unpaired_electrons": 1, "carriers": "on or beside the defect"}], "unpaired_electrons_tried_in_either_method": [1], "starts": {"HSE06": 4, "r²SCAN": 9}, "largest_force_ev_per_angstrom": 0.034, "relaxed_positions_of_atoms_that_moved_over_0.15_angstrom": {"Hf19": [6.76, 6.51, 6.69], "Hf24": [4.35, 10.19, 9.98], "Hf31": [6.65, 10.13, 3.64], "O39": [5.94, 8.85, 10.37], "O40": [3.38, 8.7, 10.93], "O45": [9.59, 11.01, 6.1], "O50": [7.45, 10.47, 8.37], "O58": [5.41, 10.24, 1.08], "O62": [6.91, 8.51, 7.01], "O68": [4.96, 10.07, 5.4], "O75": [7.7, 0.56, 3.01], "O86": [7.22, 10.88, 5.42], "O93": [2.35, 11.28, 0.86], "O94": [5.26, 0.4, 3.33], "O104": [4.86, 9.83, 8.04], "Ge108": [6.3, 10.2, 6.91]}}, {"charge": "0", "unpaired_electrons": 0, "lowest_of_the_charges_tried_at_fermi_levels": "above 0.94 eV and below 3.75 eV", "formation_energy_in_r2scan_ev": 6.11, "bonds_of_the_added_Ge": "O at 1.80, O at 1.83, O at 1.87, O at 1.88, O at 2.04, O at 2.16 Å", "unpaired_electrons_tried_in_either_method": [0], "starts": {"HSE06": 1, "r²SCAN": 8}, "largest_force_ev_per_angstrom": 0.028, "relaxed_positions_of_atoms_that_moved_over_0.15_angstrom": {"Hf31": [6.6, 10.18, 3.67], "O40": [3.35, 8.7, 10.92], "O45": [9.61, 11.0, 6.09], "O58": [5.25, 10.31, 1.08], "O62": [6.91, 8.47, 7.0], "O68": [4.98, 10.07, 5.38], "O75": [7.71, 0.56, 3.03], "O81": [9.36, 8.23, 8.02], "O86": [7.25, 10.87, 5.44], "O94": [5.27, 0.48, 3.4], "O104": [4.89, 9.84, 8.0], "Ge108": [6.32, 10.17, 6.9]}}, {"charge": "−1", "unpaired_electrons": 1, "carriers": "on or beside the defect", "formation_energy_in_r2scan_ev": 9.36, "correction_included_in_hse06_ev": 0.29, "bonds_of_the_added_Ge": "O at 1.79, O at 1.90, O at 1.95, O at 2.04 Å", "atoms_with_most_spin": [{"atom": "Ge108", "spin": 0.43}, {"atom": "O86", "spin": 0.17, "from_the_added_atom_angstrom": 2.0, "bonds": "Hf at 2.00, Ge at 2.04, Hf at 2.13 Å"}], "unpaired_electrons_tried_in_either_method": [1], "starts": {"HSE06": 1, "r²SCAN": 12}, "largest_force_ev_per_angstrom": 0.042, "relaxed_positions_of_atoms_that_moved_over_0.15_angstrom": {"Hf30": [3.26, 10.56, 6.87], "O41": [2.93, 8.82, 6.12], "O60": [4.83, 1.14, 7.2], "O68": [4.88, 10.2, 5.0], "O86": [7.42, 10.68, 5.12], "O92": [2.91, 0.75, 5.49], "O104": [4.94, 9.84, 7.92], "Ge108": [6.58, 10.14, 6.9]}}, {"charge": "−2", "unpaired_electrons": 0, "carriers": "on or beside the defect", "lowest_of_the_charges_tried_at_fermi_levels": "above 3.75 eV", "formation_energy_in_r2scan_ev": 11.94, "correction_included_in_hse06_ev": 0.78, "bonds_of_the_added_Ge": "O at 1.89, O at 1.95, O at 2.03 Å", "unpaired_electrons_tried_in_either_method": [0, 2], "starts": {"HSE06": 1, "r²SCAN": 17}, "largest_force_ev_per_angstrom": 0.031, "relaxed_positions_of_atoms_that_moved_over_0.15_angstrom": {"Hf26": [3.83, 8.47, 4.36], "Hf30": [3.23, 10.61, 6.96], "O41": [3.01, 8.89, 6.11], "O44": [6.85, 2.03, 5.13], "O50": [7.53, 10.29, 8.67], "O58": [5.51, 10.32, 1.18], "O60": [4.69, 1.16, 7.2], "O68": [4.93, 10.23, 4.83], "O83": [7.5, 1.75, 8.91], "O86": [7.65, 10.58, 4.82], "O92": [2.89, 0.7, 5.48], "O94": [5.27, 0.81, 3.21], "O104": [4.88, 9.84, 8.01], "Ge108": [6.58, 10.23, 6.97]}}]}